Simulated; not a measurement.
{"formula": "C2H6ClN3OS", "space_group": "P2_1/c", "property": "effective masses", "method": {"name": "r²SCAN+rVV10 without spin–orbit coupling or phonons, as the bare bands' conductivity masses, averaged over each edge's carriers at 300 K", "program": "The DFT code and BoltzTraP2 26.3.1"}, "notes": ["A carrier's mass is the harmonic mean over directions.", "The distance to the next band is the least at one k-point, among the states within 0.1 eV of the edge.", "Values are capped at 50 mₑ. A heavier mass is only rough, and the interpolation's noise can make it far too light.", "Coordinates of k are in the reciprocal axes of the conventional cell.", "The remaining notes are on the crystal's structure and ground state.", "In a crystal of molecules, the gap in r²SCAN+rVV10 was typically 35 to 45% narrower than by G₀W₀ in our tests."], "values": {"electron_mass_mₑ": 5.7, "electron_masses_by_direction_mₑ": {"at 13° from the normal to the ab plane": 4.1, "along b": 5.0, "at 13° from a": 12}, "electron_density_of_states_mass_mₑ": 7.7, "effective_density_of_conduction_states_at_300_K_per_cm3": 5.3e+20, "conduction_bottom_at": "near k = (0, 0.33, 0)", "distance_to_the_next_conduction_band_eV": 0.0, "hole_mass_mₑ": 3.1, "hole_masses_by_direction_mₑ": {"along b": 1.7, "along a": 2.5, "normal to the ab plane": "over 50"}, "hole_density_of_states_mass_mₑ": 4.8, "effective_density_of_valence_states_at_300_K_per_cm3": 2.6e+20, "valence_top_at": "zone-boundary point k = (0.5, 0, 0)", "distance_to_the_next_valence_band_eV": 0.0}, "structure": {"cell": {"a": 4.923, "b": 8.693, "c": 14.036, "beta": 97.53}, "sites": [["C", "4e", 0.0176, 0.211, 0.0517], ["C", "4e", 0.1296, 0.5339, 0.334], ["H", "4e", 0.0442, 0.1727, 0.429], ["H", "4e", 0.1592, 0.0344, 0.7718], ["H", "4e", 0.2932, 0.1259, 0.5278], ["H", "4e", 0.3155, 0.6394, 0.5453], ["H", "4e", 0.3321, 0.6912, 0.7203], ["H", "4e", 0.407, 0.6618, 0.1639], ["O", "4e", 0.2937, 0.745, 0.6589], ["N", "4e", 0.1278, 0.1883, 0.4984], ["N", "4e", 0.2075, 0.6284, 0.4777], ["N", "4e", 0.2932, 0.529, 0.4133], ["S", "4e", 0.1441, 0.1602, 0.1681], ["Cl", "4e", 0.3942, 0.5509, 0.8509]], "relaxed_in": "r²SCAN+rVV10", "starting_structure": "a measured one from the Crystallography Open Database"}, "ground_state": {"method": "r²SCAN+rVV10", "program": "dft", "energy_above_hull_meV_per_atom": 189, "magnetic_order": "none"}, "notes_on_the_results": {"notes": ["Holes, whose edge lies at the zone-boundary point k = (0.5, 0, 0): 1.70 mₑ along b, 2.54 along a and 500 normal to the ab plane, with a harmonic mean of 3.05. Their density-of-states mass, with all bands and valleys, is 4.80 mₑ. At the edge's own wavevector, the next band lies 0.01 eV lower. Among the states within 0.1 eV of the edge, that vertical distance falls to zero."], "on_the_method": {"known_error": "We have no test on crystals of molecules or on bands as narrow as its electrons' and holes', whose masses depend strongly on the functional, and whose real carriers often hop as small polarons."}}, "run_times": {"this_property": ["r²SCAN+rVV10 single point with band energies, 7 runs (56 atoms, 16 k-points): from 7 s (bands at 2 k-points) to 78 s (bands at 320 k-points) on 16 vCPUs (Intel Xeon), summing to 4.7 min.", "BoltzTraP2, band interpolation and Boltzmann transport (56 atoms, 8 bands, 560 irreducible k-points): 17 s on 4 vCPUs (AMD EPYC).", "Together these used 77 vCPU-minutes."]}}